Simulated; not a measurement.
{"fragment": "Ru(cyclo[CH2CHCHCHCHCH])(PhEt)", "formula": "RuC14H17", "abbreviations": {"PhEt": "ethylbenzene, C8H10"}, "face": "Ru(0001)", "about": "Part of a network of reactions for the thermal atomic layer deposition of Ru on itself. The slab was cut from the crystal at rev-vdW-DF2's lattice (a = 2.711, c = 4.276 Å), and is 6.4 Å thick, with its lowest 50% of atoms held. In rev-vdW-DF2's tests of this slab with Cl, CO and an adatom, a finer k-mesh than the energies' moved an energy of adsorption by up to 0.01 eV (0.5%), a wider cell (where the site was the same) by 0.01 eV (0.6%), and more held layers by 0.07 eV (3.3%), where the percentages are of those energies' mean size.", "method": "Plane-wave PAW DFT. rev-vdW-DF2 made the structures and vibrations, from starts that learned potentials proposed, and r²SCAN+rVV10, optB88-vdW and RPBE are single points on those structures. optB88-vdW is close kin to rev-vdW-DF2, so their agreement shows little, and RPBE has no dispersion, so it binds large fragments too weakly. A star marks what is adsorbed. Each fragment is alone in its cell on a clean face, where a film that grows is crowded and rough. Energies are electronic, with no zero-point energy unless they say so. The slab is Ru100, with its lowest 50 atoms held, in a cell of 1.59 nm² by 25 Å, with a dipole correction. Its k-mesh is 2×2 shifted for structures and 3×3 shifted for energies, which are extrapolated from a Gaussian smearing of 0.2 eV. Each energy had a search for lower electronic states. rev-vdW-DF2's also tested for a magnet, and the other methods have spin only where it found one. Free molecules and solids were relaxed in rev-vdW-DF2 too, in cells and meshes of their own, and each method has one cutoff for them and the slab. Atoms count as bonded within 1.22 times the sum of their covalent radii plus 0.1 Å, and hollows of different stacking aren't told apart. Wavenumbers are with the slab held still, so by the reduced mass the stretch of a bond to one of its atoms is too low, by up to about half where that atom is much the lighter.", "search": "The learned potential PET-MAD relaxed 64 starts, which were made by docking it at random sites. It then tried 32 changes to the lowest. Another learned potential relaxed 96 more starts. DFT relaxed 5 of the proposed structures. Its state came from none of those searches' starts, but from a second search or a saddle's descent.", "known_errors": ["Against 9 binding energies of H, O and small molecules on Ru, Rh and Ir, derived from measurements, the mean absolute error was 0.33 eV (29% of the mean size) in rev-vdW-DF2, 0.49 (43%) in r²SCAN+rVV10, 0.33 (29%) in optB88-vdW and 0.29 (25%) in RPBE. In rev-vdW-DF2, all of them were too strong. RPBE's error is mostly that of NH₃ and two alkanes, which it binds too weakly or not at all. In rev-vdW-DF2, 7 differences between them of over 0.2 eV (0.61 on average) were 25% off, and 100% had the right sign. So rev-vdW-DF2 missed our pass mark (0.2 eV and 25%, with differences under 50% off and 85% right in sign). Trends between faces are barely tested. No measured case had a halogen, a precursor or a large ligand, or was on Mo or a compound.", "In all 26 whole reactions that were checked against tabulated enthalpies (of metal halides, carbonyls and RuO₄), all four methods put the way from the gaseous precursor to the film too far uphill, by a mean 1.6 to 1.9 eV a molecule (47% to 57% of the mean size). Their spread doesn't show this error, and how it's shared among the steps is unknown.", "A random 75 early fragments were searched again, about three times as hard and from another seed. In rev-vdW-DF2 that found a state over 0.1 eV lower (3% of a mean formation energy) in 6 of them, by at most 0.8 eV. The larger ones among them had had about 50 to 65 starts on PET-MAD, where later ones have 112."], "first_starts_that_became_something_else_on_PET-MAD": {"RuH(cyclo[C(CH2CH3)CHCCHCHCH])(cyclo[CH2CHCHCHCHCH])*": 2, "Ru(cyclo[CH2CHCHCHCHCH])* + PhEt*": 2, "Ru(cyclo[C(CH2CH3)CHCCHCHCH])(cyclo[CH2CHCHCHCHCH])* + H*": 2, "RuH(cyclo[CCHCH2CHCHCH])(PhEt)*": 1, "others": 2}, "formation_energy_eV": {"reaction": "Ru(solid) + 14 CH4(g) → Ru(cyclo[CH2CHCHCHCHCH])(PhEt)* + 19.5 H2(g)", "rev-vdW-DF2": 11.32, "r²SCAN+rVV10": 12.51, "optB88-vdW": 11.56, "RPBE": 16.86, "range": "5.54 eV, 42% of their mean size (1.19 eV without RPBE)", "signs": "agree"}, "in_rev-vdW-DF2": {"bonded": "Ru to 4 Ru; H to 1 Ru (×2); C to 1 Ru (×7); C to 2 Ru", "bonds_to_the_slab_Å": {"Ru1–Ru(s)": [2.29, 2.52, 2.76, 3.07], "H7–Ru(s)": [1.92], "C10–Ru(s)": [2.19], "C12–Ru(s)": [2.42], "C14–Ru(s)": [2.12], "C16–Ru(s)": [2.36], "C18–Ru(s)": [2.18], "C20–Ru(s)": [2.19], "C29–Ru(s)": [2.21], "C31–Ru(s)": [2.37, 2.5], "H32–Ru(s)": [1.98]}, "own_bonds_Å": {"C2–C6": 1.53, "C6–H7": 1.16, "C6–C9": 1.5, "C9–C10": 1.45, "C10–C12": 1.45, "Ru1–C14": 2.33, "C12–C14": 1.45, "Ru1–H15": 1.88, "C14–H15": 1.17, "C14–C16": 1.48, "C9–C18": 1.43, "C16–C18": 1.44, "Ru1–C22": 2.21, "C20–C22": 1.46, "Ru1–C24": 2.16, "C22–C24": 1.42, "C24–C26": 1.52, "C26–C29": 1.53, "C20–C31": 1.45, "C29–C31": 1.45, "C31–H32": 1.14}, "bader_charge_e": -0.67, "bader_charges_e": {"Ru1": 0.24, "C2": 0.03, "C6": 0.01, "C9": -0.06, "C10": -0.11, "C12": -0.1, "C14": -0.19, "C16": -0.14, "C18": -0.11, "C20": -0.1, "C22": -0.11, "C24": -0.12, "C26": 0.05, "C29": -0.11, "C31": -0.17}, "work_function_eV": {"clean": 5.29, "with_it": 3.88}, "d_band_centre_of_the_bonded_atoms_when_clean_eV": -1.46, "largest_move_of_a_slab_atom_Å": 0.2, "wavenumbers_cm-1": "46 67 87 93 108 115 131 145 159 172 189 200 223 251 274 276 278 344 356 376 419 453 458 490 515 526 536 554 555 618 697 710 747 749 762 775 797 804 824 845 846 855 878 885 901 933 953 954 963 1002 1024 1038 1059 1064 1100 1123 1133 1149 1165 1192 1234 1239 1254 1265 1274 1302 1319 1333 1350 1355 1364 1368 1389 1396 1425 1432 1434 1441 1464 2199 2243 2478 2843 2907 2915 2937 2976 2980 2988 3007 3010 3016 3026 3026 3056 3074", "poses_and_their_eV_above_it_on_the_structures_mesh": [["Ru to 4 Ru; H to 1 Ru (×2); C to 1 Ru (×7); C to 2 Ru", 0.0], ["Ru to 2 Ru; C to 1 Ru (×6)", 0.49], ["Ru to 3 Ru; C to 1 Ru (×6)", 0.49], ["Ru to 4 Ru; C to 1 Ru (×4); C to 2 Ru (×2); H to 1 Ru (×2)", 0.5], ["Ru to 3 Ru; C to 1 Ru (×5); C to 3 Ru; C to 2 Ru", 0.96]], "structure_Å": "Ru1 0.00 0.00 1.84; C2 0.98 6.97 3.84; H3 0.89 8.02 4.12; H4 2.03 6.78 3.55; H5 0.75 6.35 4.72; C6 0.02 6.66 2.69; H7 0.37 7.40 1.87; H8 -1.00 7.00 2.92; C9 -0.03 5.21 2.27; C10 1.19 4.44 2.20; H11 2.10 4.87 2.63; C12 1.11 3.00 2.13; H13 2.00 2.44 2.45; C14 -0.16 2.30 2.14; H15 -0.29 1.47 2.96; C16 -1.38 3.13 2.04; H17 -2.33 2.64 2.30; C18 -1.30 4.55 2.29; H19 -2.18 5.09 2.66; C20 0.17 -3.09 2.26; H21 0.93 -3.86 2.43; C22 0.31 -1.85 3.01; H23 1.29 -1.68 3.47; C24 -0.83 -1.13 3.48; H25 -0.71 -0.56 4.41; C26 -2.23 -1.66 3.25; H27 -2.92 -0.84 2.97; H28 -2.60 -2.03 4.23; C29 -2.35 -2.82 2.26; H30 -3.23 -3.45 2.46; C31 -1.16 -3.57 1.95; H32 -1.26 -4.71 1.97; Ru(s) 0.22 -2.55 0.14; Ru(s) -1.34 -0.25 -0.01; Ru(s) 1.72 -0.28 0.02; Ru(s) 0.22 2.11 0.07; Ru(s) 0.19 6.87 0.04; Ru(s) 1.57 4.47 0.04; Ru(s) -1.23 4.48 0.11; Ru(s) -2.55 -2.56 0.08; Ru(s) -1.19 -4.94 0.01"}, "notes_on_the_results": {"doubts": ["It has a ring that lies on the slab, and holds its Ru by only one carbon, so it's well on the way to splitting."]}, "run_times": ["a search for a fragment's poses with the learned potential PET-MAD (132 atoms): 604 s on 16 vCPUs (AMD EPYC).", "relaxations with a learned potential, and not DFT (132 atoms): 28 s on one shared H100.", "rev-vdW-DF2 relaxation of a slab, 6 runs (100 to 132 atoms): 82 to 1,061 s each on 16 vCPUs (AMD EPYC, Intel Xeon).", "rev-vdW-DF2 single point on a slab, with a search for lower electronic states, 2 runs (100 atoms): 47 to 779 s each on 16 vCPUs (AMD EPYC).", "r²SCAN+rVV10 single point on a slab, with a search for lower electronic states, 2 runs (100 to 132 atoms): 266 to 574 s each on 16 vCPUs (AMD EPYC, Intel Xeon).", "optB88-vdW single point on a slab, with a search for lower electronic states, 2 runs (100 to 132 atoms): 78 to 148 s each on 16 vCPUs (AMD EPYC).", "RPBE single point on a slab, with a search for lower electronic states, 2 runs (100 to 132 atoms): 54 to 108 s each on 16 vCPUs (AMD EPYC).", "a run of the DFT code that needed more memory (132 atoms): 1,320 s on 16 vCPUs (Intel Xeon).", "rev-vdW-DF2 single point on a slab, with a search for lower electronic states (132 atoms): 1,229 s on 32 vCPUs (Intel Xeon).", "rev-vdW-DF2 force constants of an adsorbate by finite differences in the DFT code, 6 runs (132 atoms): 1,099 to 2,839 s each on 16 vCPUs (AMD EPYC, Intel Xeon)."]}